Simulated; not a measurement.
{"material": "amorphous Si₇₁P₁₅Al₁₄ oxide", "nominal_atomic_percent": {"Al": 4.66, "O": 66.72, "P": 4.99, "Si": 23.63}, "how_its_cells_were_made": "The learned potential PET-MAD-S 1.6 cooled 6 melts of about 102 atoms (starting temperature 4300 to 4500 K) at 94 to 99 K/ps, with its pressure corrected to DFT's, to 45% of their starting temperature, and then to 300 K in a few ps. VASP, in r²SCAN+rVV10 without spin, then relaxed each glass's atoms and volume at 0 K. Springs kept the hot anions from pairing. So fast a quench leaves more disorder than a real glass has, and the composition may really crystallise or unmix.", "cell": "Number 3 of 6. One cell's values scatter about the glass's.", "atoms_in_the_cell": {"Al": 5, "O": 68, "P": 5, "Si": 24}, "structure": {"method": "A learned potential's quench, last relaxed in r²SCAN+rVV10 by our DFT code.", "cubic_cell_side_angstrom": 11.45, "positions_angstrom": {"Al": [[0.42, 11.21, 5.69], [6.48, 5.61, 1.4], [0.24, 2.03, 10.21], [5.95, 0.67, 11.22], [9.27, 4.08, 10.65]], "O": [[11.0, 10.32, 4.5], [7.2, 8.6, 4.85], [6.32, 10.4, 10.97], [5.8, 7.97, 9.69], [9.01, 8.12, 0.35], [4.05, 9.76, 9.85], [9.7, 5.74, 10.74], [5.35, 0.77, 1.44], [6.43, 5.82, 8.55], [6.5, 7.07, 2.42], [4.97, 1.26, 6.9], [7.29, 1.8, 0.13], [2.21, 9.77, 0.13], [10.0, 0.16, 2.26], [1.26, 3.88, 8.2], [1.42, 2.87, 11.14], [4.8, 7.83, 5.59], [3.2, 5.36, 9.22], [5.92, 3.33, 8.04], [8.03, 4.39, 6.95], [9.83, 9.02, 2.5], [0.49, 1.36, 5.07], [3.01, 0.88, 0.21], [7.98, 4.14, 4.27], [8.41, 10.7, 4.0], [3.7, 3.68, 0.52], [8.96, 3.45, 0.81], [1.91, 11.33, 6.82], [2.64, 6.23, 0.14], [5.36, 1.24, 9.66], [1.48, 10.21, 9.06], [3.41, 10.76, 2.34], [3.22, 4.77, 6.73], [0.87, 5.74, 5.74], [10.6, 9.97, 0.32], [10.7, 1.07, 11.24], [2.33, 3.8, 4.54], [4.05, 8.04, 3.17], [2.29, 2.34, 2.23], [11.11, 10.92, 7.36], [7.97, 3.88, 9.57], [6.34, 10.91, 5.62], [2.28, 7.87, 9.63], [0.87, 1.12, 8.86], [6.84, 1.97, 5.12], [10.82, 3.62, 5.87], [4.71, 0.85, 4.13], [6.85, 6.13, 5.48], [11.43, 7.65, 1.04], [0.96, 0.0, 1.58], [9.46, 1.96, 4.49], [2.09, 4.89, 2.24], [4.62, 5.9, 1.58], [0.7, 5.81, 9.86], [7.22, 6.19, 11.42], [5.91, 10.22, 3.12], [3.17, 6.28, 4.6], [7.76, 2.08, 2.59], [10.62, 5.39, 7.78], [6.74, 7.98, 7.38], [9.57, 5.89, 5.46], [0.07, 3.32, 3.34], [4.89, 8.43, 0.65], [3.52, 2.75, 8.53], [10.71, 3.49, 9.74], [6.59, 3.9, 1.46], [8.2, 7.45, 9.36], [2.49, 8.73, 5.06]], "P": [[7.64, 2.79, 1.21], [3.53, 7.8, 4.64], [6.8, 7.29, 8.76], [0.98, 11.29, 8.05], [10.33, 8.61, 1.07]], "Si": [[2.2, 6.33, 10.06], [2.48, 9.4, 10.04], [0.06, 4.69, 8.92], [6.39, 7.62, 5.79], [6.97, 10.12, 4.36], [3.22, 5.12, 1.11], [8.58, 6.84, 10.91], [1.66, 3.55, 3.08], [9.87, 10.43, 3.39], [10.86, 5.19, 6.18], [2.63, 2.41, 0.62], [7.15, 4.29, 8.3], [8.0, 2.52, 4.15], [10.97, 2.53, 4.68], [2.85, 4.16, 8.18], [4.98, 2.04, 8.34], [5.31, 9.21, 10.71], [8.12, 5.14, 5.53], [5.64, 0.92, 5.47], [2.43, 11.06, 1.09], [5.03, 7.55, 1.99], [10.91, 0.01, 0.95], [2.35, 5.14, 5.43], [4.85, 11.43, 2.73]]}}, "density": {"method": "The volume that VASP's r²SCAN+rVV10 gave after the learned potential's quench.", "known_error": "It was 4% from the measured density (root mean square) in 45 oxide glasses and dense films.", "g_per_cm3": 2.27}, "thermal_conductivity": {"method": "Calculated by the harmonic theory of Allen and Feldman, in r²SCAN+rVV10 without spin, by our plane-wave PAW DFT code. That relaxed the cell's atoms again at its volume, to 0.003 eV/Å, and found its force constants by perturbation theory, at 500 eV and Γ. They were interpolated to 4×4×4 wavevectors, with the long-ranged forces of the Born charges. A mode's diffusivity sums its couplings to the others by the heat flux, and we gave that sum's delta function a Gaussian's standard deviation of 1.5 meV, which is four spacings of the lower half of the modes. The modes have Bose–Einstein statistics, and the structure is frozen at every temperature. Anharmonicity, the long free paths of sound waves, any electrons' heat and a film's interfaces are left out.", "known_error": "It usually reads low, and it failed its check on films. For about 55 bulk oxide glasses at room temperature, it gave a median 0.8 of the measured value, and 0.65 to 1.1 for eight in ten. About a quarter of those were measured as diffusivities, which we multiplied by our own heat capacities. For 19 oxide and nitride films the median was 0.8 too, but that range was 0.5 to 1.6, and it predicted the changes between one laboratory's films no better than assuming none. In–Zn and In–Ga–Zn oxides read 0.45 to 0.75, and no oxide of Hf or Zr could be checked. Other temperatures are nearly unchecked, and the cold values can be much lower still, as Si₃N₄'s was at 100 K.", "at_300_k_w_per_m_k": 0.838, "along_x_y_and_z_at_300_k_w_per_m_k": [0.732, 0.773, 1.01], "by_temperature_w_per_m_k": {"100 K": 0.42, "150 K": 0.58, "200 K": 0.692, "250 K": 0.775, "300 K": 0.838, "400 K": 0.927, "500 K": 0.983, "600 K": 1.02}}, "dielectric_response": {"method": "Perturbation theory in r²SCAN+rVV10 by our DFT code, on a shifted 2×2×2 mesh, with the ions' part from the harmonic modes at Γ. One soft mode can dominate that part in a cell.", "known_error": "These weren't themselves checked against measurements. In 356 oxide cells both constants were a median 2% above those of a method in VASP, whose static constant erred by about 25% against measured oxides. That one was 1.6 to 1.8 times too high for five of nine films with much La or Zr, and only 0.4 to 0.6 of the four highest measured constants, those of Nb₂O₅, SrTa₂O₆, LaLuO₃ and a bismuth borate.", "electronic_dielectric_constant": 2.18, "static_dielectric_constant": 4.01, "mean_born_charges_e": {"Al": 2.7, "O": -1.58, "P": 3.48, "Si": 3.19}}, "run_times": ["r²SCAN+rVV10 relaxation, perturbation theory with a field and Allen–Feldman sums in our DFT code (102 atoms): 408 s on 16 vCPUs (AMD EPYC)."]}